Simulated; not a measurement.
{"step": "CH2N* → CH2* + N*", "face": "TiN(100)", "about": "Part of a network of reactions for the thermal atomic layer deposition of TiN on itself. The slab was cut from the crystal at rev-vdW-DF2's lattice (a = 4.230 Å), and is 6.4 Å thick, with its lowest 50% of atoms held and N and Ti outermost. In rev-vdW-DF2 it had the lowest surface energy of 6 endings with the film's own formula, of 6 low-index faces that aren't polar, each in its smallest cell. In rev-vdW-DF2's tests of this slab with Cl, CO and an adatom, a finer k-mesh than the energies' moved an energy of adsorption by up to 0.03 eV (1.4%), a wider cell (where the site was the same) by 0.010 eV (0.5%), and more held layers by 0.12 eV (6.2%), where the percentages are of those energies' mean size. Its low work function can bring the program's warning of density in the vacuum, but 7.5 Å more vacuum moved the energies of NH₃, NH₂ and Br by under 0.001 eV (0.1% of their binding). Vibrations are taken on a rigid slab, so by the reduced mass the stretch of a bond to one of its N, other than H's, can be a quarter or more too low.", "method": "Plane-wave PAW DFT in our DFT code. rev-vdW-DF2 made the structures and vibrations, from starts that learned potentials proposed, and r²SCAN+rVV10, optB88-vdW and RPBE are single points on those structures. optB88-vdW is close kin to rev-vdW-DF2, so their agreement shows little, and RPBE has no dispersion, so it binds large fragments too weakly. A star marks what is adsorbed. Each fragment is alone in its cell on a clean face, where a film that grows is crowded and rough. Energies are electronic, with no zero-point energy unless they say so. The slab is Ti48N48, with its lowest 48 atoms held, in a cell of 1.07 nm² by 25 Å, with a dipole correction. Its k-mesh is 2×2 shifted for structures and 3×3 for energies, which are extrapolated from a Gaussian smearing of 0.2 eV. Each energy had a search for lower electronic states. rev-vdW-DF2's also tested for a magnet, and the other methods have spin only where it found one. Wavenumbers are with the slab held still, so by the reduced mass the stretch of a bond to one of its atoms is too low, by up to about half where that atom is much the lighter. Reactants and products are each at their lowest found, and apart, from runs that aren't among those timed here. Atoms count as bonded within 1.22 times the sum of their covalent radii plus 0.1 Å, and hollows of different stacking aren't told apart.", "search": "The learned potential PET-MAD began 18 scans and 40 guesses with the bonds half made, and refined the lowest, which it also tried at 24 other places. Another learned potential climbed from 32 copies of the lowest tops. DFT tried 2 of the lowest paths, and a lower one may exist. Moves between sites and conformers are taken to be faster than the step. One calculator jumped between all these structures, which is the likely cause of any warning on its trajectory's energy.", "known_errors": ["Against 15 barriers of small molecules on Ru, Rh, Ir and NiAl, derived from measurements (three are those of functionals that match molecular beams, one of them RPBE), the mean absolute error was 0.41 eV (46% of the mean size) in rev-vdW-DF2, 0.50 (55%) in r²SCAN+rVV10, 0.35 (39%) in optB88-vdW and 0.16 (18%) in RPBE. On average rev-vdW-DF2 put the 7 from the gas 0.56 eV (77%) too low, the 5 splittings on the surface 0.29 eV (31%) too low and the 3 recombinations 0.28 eV (22%) too high. In rev-vdW-DF2, 29 differences between them of over 0.2 eV (0.87 on average) were 58% off, and 86% had the right sign. So rev-vdW-DF2 missed our pass mark (0.2 eV and 25%, with differences under 50% off and 85% right in sign). RPBE met it. Trends between faces are barely tested. No measured case had a halogen, a precursor or a large ligand, or was on Mo or a silicide.", "A random 162 steps were searched again on PET-MAD alone, about three times as hard and from another seed. In rev-vdW-DF2 its top was over 0.1 eV lower (about 14% of a typical barrier) in 24, and that much higher in 11. Only 10 of the lower ones were converged saddles that lead to the products, and those were at most 0.5 eV lower.", "As a test of the program alone, VASP made r²SCAN+rVV10 single points on the same structures for 1099 steps of smaller fragments without spin. Its barriers differed from our DFT code's by a mean 0.004 eV (0.6% of their mean size), and by at most 0.03."], "outcome": "The top is a saddle that was converged on DFT's forces, with a negative curvature along its mode. DFT relaxations from its two sides gave the structures before and after it. Those could stop at 0.05 eV/Å, so either may be a shelf and no true minimum.", "top_above_the_reactants_eV": {"rev-vdW-DF2": 2.72, "r²SCAN+rVV10": 2.77, "optB88-vdW": 2.75, "RPBE": 2.99, "range": "0.27 eV, 10% of their mean size (0.05 eV without RPBE)"}, "reaction_energy_eV": {"rev-vdW-DF2": 1.91, "r²SCAN+rVV10": 1.96, "optB88-vdW": 2.06, "RPBE": 2.34, "range": "0.43 eV, 21% of their mean size (0.15 eV without RPBE)", "signs": "agree"}, "rates": {"about": "By transition-state theory, at kT/h over the highest in free energy of the top and the two sides, with no tunnelling, diffusion or count of equivalent paths. Where two fragments meet, a constant is per site, and is to be multiplied by both coverages. The adsorbate's atoms vibrate harmonically on a rigid slab, with imaginary modes and those under 50 cm⁻¹ raised to that, which understates the entropy of what is loosely bound.", "°C": [200, 300, 400], "forward": {"rev-vdW-DF2_zero_point_change_to_the_top_eV": -0.08, "rev-vdW-DF2_prefactor_over_the_top_at_300_°C_per_s": "7.8e+11", "log10_rate_constant_per_s": {"rev-vdW-DF2": [-16.3, -11.4, -7.9], "r²SCAN+rVV10": [-16.9, -11.8, -8.3], "optB88-vdW": [-16.6, -11.6, -8.1], "RPBE": [-19.2, -13.7, -9.9], "range": [2.9, 2.3, 2.0], "range_without_RPBE": [0.6, 0.4, 0.4]}}, "backward": {"rev-vdW-DF2_zero_point_change_to_the_top_eV": -0.07, "rev-vdW-DF2_prefactor_over_the_top_at_300_°C_per_s": "1.2e+13", "log10_rate_constant_per_s": {"rev-vdW-DF2": [5.2, 6.6, 7.6], "r²SCAN+rVV10": [5.1, 6.6, 7.6], "optB88-vdW": [6.4, 7.6, 8.5], "RPBE": [6.8, 8.0, 8.8], "range": [1.7, 1.4, 1.2], "range_without_RPBE": [1.3, 1.0, 0.9]}}}, "in_rev-vdW-DF2": {"apart": {"CH2N*": "N to 1 Ti", "CH2*": "C to 1 N and 1 Ti", "N*": "N to 1 N and 2 Ti"}, "along_the_path": {"before": {"eV_against_the_top_on_the_structures_mesh": -1.31, "parting_C1–N4_Å": 1.49, "bonded": "C to 1 Ti; N to 1 N and 2 Ti"}, "top": {"eV_against_the_top_on_the_structures_mesh": 0.0, "parting_C1–N4_Å": 2.44, "bonded": "C to 1 Ti; N to 1 N and 2 Ti"}, "after": {"eV_against_the_top_on_the_structures_mesh": -0.18, "parting_C1–N4_Å": 3.14, "bonded": "C to 1 Ti; N to 1 N and 2 Ti"}}, "at_the_top": {"bonds_to_the_slab_Å": {"C1–Ti(s)": [2.05], "N4–N(s)": [1.39], "N4–Ti(s)": [2.06, 2.14]}, "own_bonds_Å": {"C1–H2": 1.1, "C1–H3": 1.1}, "bader_charge_e": -1.16, "bader_charges_e": {"C1": -0.47, "H2": -0.01, "H3": 0.0, "N4": -0.68}, "work_function_eV": {"clean": 3.17, "with_it": 3.72}, "d_band_centre_of_the_bonded_atoms_when_clean_eV": 0.79, "largest_move_of_a_slab_atom_Å": 0.32, "wavenumbers_cm-1": "267i 136 213 366 425 480 482 689 748 1306 2943 3025", "structure_Å": "C1 0.00 0.00 2.14; H2 0.09 0.93 2.72; H3 0.25 -0.87 2.78; N4 2.20 -0.12 1.10; Ti(s) -0.47 -0.13 0.15; Ti(s) 3.80 0.70 -0.06; Ti(s) 2.13 -1.81 -0.06; N(s) 1.67 0.33 -0.10"}}, "run_times": ["a search for a fragment's poses with the learned potential PET-MAD (100 atoms): 151 s on 16 vCPUs (AMD EPYC).", "a search for a step's saddles with the learned potential PET-MAD (100 atoms): 1,241 s on 16 vCPUs (AMD EPYC).", "rev-vdW-DF2 search for a saddle and its ends in our DFT code, with the learned potential PET-MAD choosing the steps (100 atoms): 841 s on 16 vCPUs (AMD EPYC).", "rev-vdW-DF2 relaxation of a slab in our DFT code (96 atoms): 72 s on 16 vCPUs (Intel Xeon).", "rev-vdW-DF2 single point on a slab in our DFT code, with a search for lower electronic states, 3 runs (96 to 100 atoms): 53 to 638 s each on 16 vCPUs (AMD EPYC, Intel Xeon).", "r²SCAN+rVV10 single point on a slab in our DFT code, with a search for lower electronic states, 2 runs (96 to 100 atoms): 141 to 240 s each on 16 vCPUs (AMD EPYC, Intel Xeon).", "optB88-vdW single point on a slab in our DFT code, with a search for lower electronic states, 2 runs (96 to 100 atoms): 53 to 111 s each on 16 vCPUs (AMD EPYC).", "RPBE single point on a slab in our DFT code, with a search for lower electronic states, 2 runs (96 to 100 atoms): 47 to 125 s each on 16 vCPUs (AMD EPYC, Intel Xeon).", "searches for saddles and their ends with a learned potential, and not DFT (100 atoms): 21 s on one shared H100.", "rev-vdW-DF2 force constants of an adsorbate by finite differences in our DFT code (100 atoms): 323 s on 16 vCPUs (AMD EPYC)."]}